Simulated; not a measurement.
{"material": "amorphous SiO₂/largely crystalline HfO₂ with an oxide layer of 75% Ta and 25% Zr", "family": "dipole layers between amorphous silica and largely crystalline hafnia", "design": {"dopant": "Zr", "codopant": "Ta", "share": 75}, "added_cations_1e14_per_cm2": {"Ta": 5.44, "Zr": 1.81}, "method": "Learned potentials made this structure. NEP89 quenched the two films, and PET-MAD relaxed them, and then, with every mass set to 25 u, melted the middle of the stack at 5000 K, held it at 3200 K for 4.5 ps, cooled it to 1400 K in 9 ps and then to 100 K, and relaxed it. r²SCAN at 500 eV (PAW, Γ point, dipole correction) then relaxed it for up to 12 steps, towards 0.12 eV/Å. Atoms tagged 0 stayed where the potentials put them, and those tagged 2 moved as one body. The undoped stacks' and crystalline oxides' values were calculated beforehand in the DFT code, with the same PAW files. A threshold shift is the vacuum step of a blank, which is the same stack with a layer of HfO₂, less this stack's.", "check_against_measurements": "This method missed its check: for six elements, differences between mean shifts were 0.32 V off, where 0.25 was allowed and predicting no change gives 0.44. That supports a large change's direction, and not its size. The other quantities are unchecked. No measured shift was compared for Zr.", "limits": "There is no silicon channel, gate metal or fixed charge, and the layer was put at the interface by hand. The potentials have no explicit long-range electrostatics. PET-MAD's energies favour large dipoles more than r²SCAN's do, so it probably exaggerates differences between layers. The slab's free faces can set its gap. The melt's height is fixed by an assumed volume for each oxide, which the added thickness mostly repeats.", "note": "This is one small glass. Its step scatters from glass to glass by 0.6 to 1.2 V, depending on the layer, so only the mean of many is a prediction. A state's shares are as the DFT code divides it among the atoms, and another division would give other shares.", "zero_of_the_shifts": "The blank only adds HfO₂ to HfO₂, which should shift nothing, yet its vacuum step lies 0.26 ± 0.05 V from that of the stack with no layer, for an unknown cause. So the zero of these shifts is unsure by about that much, and those from the blank were mostly more negative than the measured ones. This layer's mean shift is negative from the blank and positive from the stack with no layer, so the calculation doesn't show which way it moves a threshold.", "threshold_shift_of_all_cells_V": {"mean": -0.092, "standard_error": 0.071, "cells": 126, "mean_from_the_stack_with_no_layer": 0.18}, "r2SCAN": {"vacuum_step_hafnia_less_silica_eV": -1.208, "slab_gap_eV": 3.852, "highest_filled_state_shares": {"O": 0.95, "Si": 0.0, "Hf": 0.05, "Ta": 0.01, "Zr": 0.0}, "lowest_empty_state_shares": {"O": 0.34, "Si": 0.0, "Hf": 0.08, "Ta": 0.54, "Zr": 0.04}, "threshold_shift_V": -0.174, "largest_force_left_eV_per_angstrom": 0.105, "dopants": {"Ta": {"effective_coordination_number": 4.73, "oxygen_bond_angstrom": 1.918, "share_of_its_oxygens_on_Si": 0.34, "share_of_its_oxygens_on_Hf": 0.52}, "Zr": {"effective_coordination_number": 5.41, "oxygen_bond_angstrom": 2.082, "share_of_its_oxygens_on_Si": 0.17, "share_of_its_oxygens_on_Hf": 0.58}}, "Si_O_Si_bridges": 41, "oxygens_on_one_Si": 14, "O_O_bonds": 0}, "structure_from_the_learned_potentials": {"cell_angstrom": [10.5, 10.5, 30.0], "elements": "O O O O O O O O Si O Si O O O Si O Si O O Si O Si O O Si Si Si O O O Si O O O Si O Si O O O Si O O O O O O O O Si Si Si Si O Si O O O O Si O O Si O Si O Si O O O Si Si Hf O O Hf Hf O O O O Hf O O O O O Hf O Hf O O O O Hf O O Hf O Hf O Hf O O O O O O Hf O O O O Hf Hf Hf O Hf O O Hf O O O Hf O Hf O O O Hf Hf O O Hf O Hf O O O Hf O Hf O O Ta O O O Zr Zr O O O O O O O Ta O O Ta O Ta Ta O Ta O O O O", "tags": "001010101101101100101000000111100101010101101000101000101111001110101011212122221212212111121121211212122211222212112122112122122122112111121211111111111111111111111111111", "positions_angstrom": [[5.346, 7.885, 5.785], [6.791, 5.822, 6.185], [7.427, 3.336, 12.833], [0.037, 2.566, 7.001], [7.42, 8.6, 12.504], [3.437, 4.273, 8.42], [8.507, 5.744, 12.882], [1.665, 0.792, 6.032], [2.687, 0.939, 11.114], [8.729, 9.383, 10.135], [1.586, 2.216, 6.795], [7.541, 4.791, 10.509], [2.748, 10.026, 10.368], [2.336, 8.826, 7.531], [8.068, 0.368, 9.767], [1.731, 3.654, 10.108], [7.77, 0.373, 6.633], [4.191, 5.452, 6.161], [5.949, 5.453, 12.529], [1.474, 7.513, 8.007], [5.957, 4.631, 17.527], [8.383, 5.905, 6.455], [7.542, 0.557, 8.229], [5.347, 9.317, 7.981], [9.937, 8.491, 6.245], [5.214, 8.133, 9.096], [2.143, 9.734, 6.17], [10.215, 3.222, 11.858], [6.742, 0.065, 10.717], [4.081, 7.97, 10.206], [10.142, 1.609, 11.677], [5.153, 6.782, 8.18], [8.458, 3.424, 8.32], [4.727, 4.765, 14.887], [2.932, 2.97, 9.234], [3.652, 2.025, 10.33], [5.375, 6.476, 6.583], [5.643, 2.221, 14.523], [8.534, 5.994, 8.08], [2.137, 8.181, 12.121], [9.028, 3.075, 6.822], [5.29, 7.27, 14.341], [10.01, 4.947, 9.825], [8.937, 9.77, 6.334], [10.432, 7.316, 13.677], [9.098, 7.178, 5.708], [3.725, 9.862, 5.729], [1.899, 6.135, 7.228], [9.075, 1.438, 10.44], [8.52, 4.809, 9.19], [7.336, 9.025, 10.954], [2.922, 4.879, 6.989], [5.168, 9.394, 6.352], [10.449, 7.977, 7.699], [7.181, 2.825, 14.368], [0.84, 8.941, 5.466], [6.54, 7.988, 10.021], [1.111, 1.212, 11.148], [9.856, 0.807, 13.053], [0.488, 4.271, 10.894], [6.382, 10.398, 5.919], [2.355, 1.893, 8.181], [2.596, 8.436, 10.592], [0.999, 5.403, 11.928], [7.382, 4.819, 12.149], [8.192, 1.866, 6.125], [4.869, 5.802, 13.689], [2.261, 3.598, 6.197], [1.639, 7.536, 9.619], [8.988, 4.465, 5.97], [9.109, 6.544, 14.159], [9.668, 0.994, 14.699], [3.993, 2.458, 24.109], [1.661, 0.627, 17.364], [2.704, 4.211, 24.479], [5.862, 0.823, 18.803], [1.328, 4.209, 23.009], [0.206, 9.46, 22.713], [7.985, 5.953, 22.519], [7.98, 9.454, 22.518], [1.744, 2.614, 18.945], [3.99, 9.458, 24.11], [6.91, 4.228, 20.891], [5.459, 5.958, 22.712], [5.144, 7.708, 24.53], [8.763, 5.115, 18.535], [2.732, 9.458, 22.527], [8.23, 2.461, 20.421], [1.75, 0.745, 20.896], [0.234, 4.142, 19.209], [7.055, 2.332, 18.897], [7.95, 7.706, 24.471], [9.492, 0.622, 20.697], [1.8, 5.974, 14.924], [1.327, 7.71, 23.011], [0.546, 4.159, 17.096], [2.699, 0.708, 24.481], [3.378, 9.69, 20.577], [9.754, 7.375, 17.354], [3.996, 5.958, 24.107], [2.058, 9.367, 19.077], [6.579, 4.209, 23.004], [6.934, 0.682, 20.866], [10.39, 7.71, 24.534], [5.146, 4.208, 24.532], [2.702, 7.711, 24.483], [1.471, 7.495, 20.859], [9.775, 2.347, 18.935], [9.238, 9.458, 24.102], [2.736, 5.962, 22.526], [0.208, 2.46, 22.713], [5.454, 9.46, 22.714], [4.169, 1.196, 19.998], [9.24, 2.459, 24.103], [5.414, 7.716, 18.97], [0.687, 6.077, 16.536], [5.142, 0.709, 24.534], [3.064, 2.782, 20.491], [7.948, 0.71, 24.467], [10.389, 0.709, 24.531], [7.684, 5.464, 16.915], [9.899, 9.664, 18.633], [7.951, 4.211, 24.48], [6.763, 7.447, 20.601], [6.572, 0.71, 23.002], [7.982, 2.467, 22.519], [8.297, 9.57, 20.346], [0.211, 5.961, 22.718], [10.393, 4.207, 24.533], [9.304, 7.676, 20.274], [1.325, 0.709, 23.009], [9.24, 5.957, 24.105], [7.371, 9.814, 18.512], [9.547, 10.135, 15.61], [6.574, 7.71, 23.001], [3.989, 7.664, 20.784], [0.435, 7.909, 19.121], [6.803, 9.512, 15.835], [1.22, 6.012, 18.764], [2.734, 2.456, 22.527], [8.074, 5.78, 20.437], [5.456, 2.46, 22.714], [0.534, 0.796, 19.263], [1.564, 4.361, 20.83], [1.693, 7.955, 16.869], [2.943, 6.086, 20.295], [5.091, 1.723, 17.164], [3.298, 3.889, 17.184], [7.235, 3.997, 15.471], [8.48, 8.981, 16.889], [1.74, 2.559, 16.591], [3.252, 1.003, 12.639], [5.418, 10.128, 13.634], [8.184, 1.652, 14.768], [5.191, 9.538, 19.796], [0.333, 1.95, 15.265], [8.059, 7.545, 14.926], [9.448, 4.226, 20.765], [4.14, 0.942, 14.257], [4.38, 8.982, 17.538], [3.215, 10.107, 15.268], [6.486, 8.692, 14.209], [3.204, 2.32, 15.198], [2.703, 9.474, 16.999], [4.917, 3.534, 16.412], [4.024, 4.491, 20.496], [1.686, 6.601, 13.126], [3.888, 6.432, 18.699], [3.489, 6.015, 12.912], [6.946, 7.206, 17.631], [9.454, 5.581, 15.453]]}, "structure_after_r2SCAN": {"cell_angstrom": [10.5, 10.5, 30.0], "elements": "O O O O O O O O Si O Si O O O Si O Si O O Si O Si O O Si Si Si O O O Si O O O Si O Si O O O Si O O O O O O O O Si Si Si Si O Si O O O O Si O O Si O Si O Si O O O Si Si Hf O O Hf Hf O O O O Hf O O O O O Hf O Hf O O O O Hf O O Hf O Hf O Hf O O O O O O Hf O O O O Hf Hf Hf O Hf O O Hf O O O Hf O Hf O O O Hf Hf O O Hf O Hf O O O Hf O Hf O O Ta O O O Zr Zr O O O O O O O Ta O O Ta O Ta Ta O Ta O O O O", "tags": "001010101101101100101000000111100101010101101000101000101111001110101011212122221212212111121121211212122211222212112122112122122122112111121211111111111111111111111111111", "positions_angstrom": [[5.346, 7.885, 5.785], [6.791, 5.822, 6.185], [7.433, 3.318, 12.572], [0.037, 2.566, 7.001], [7.528, 8.525, 12.432], [3.437, 4.273, 8.42], [8.519, 5.722, 12.645], [1.665, 0.792, 6.032], [2.716, 0.893, 10.969], [8.781, 9.379, 10.062], [1.586, 2.216, 6.795], [7.43, 4.836, 10.373], [2.776, 10.024, 10.145], [2.336, 8.826, 7.531], [8.107, 0.368, 9.736], [1.751, 3.669, 10.119], [7.77, 0.373, 6.633], [4.191, 5.452, 6.161], [5.928, 5.479, 12.412], [1.474, 7.513, 8.007], [5.969, 4.691, 17.197], [8.383, 5.905, 6.455], [7.542, 0.557, 8.229], [5.347, 9.317, 7.981], [9.937, 8.491, 6.245], [5.214, 8.133, 9.096], [2.143, 9.734, 6.17], [10.286, 3.162, 11.855], [6.822, 0.054, 10.73], [4.111, 7.967, 10.237], [10.196, 1.572, 11.554], [5.153, 6.782, 8.18], [8.458, 3.424, 8.32], [4.593, 4.729, 14.618], [2.932, 2.97, 9.234], [3.696, 2.024, 10.284], [5.375, 6.476, 6.583], [5.642, 2.235, 14.192], [8.534, 5.994, 8.08], [2.114, 8.331, 12.054], [9.028, 3.075, 6.822], [5.135, 7.264, 14.18], [9.984, 4.912, 9.854], [8.937, 9.77, 6.334], [10.373, 7.344, 13.592], [9.098, 7.178, 5.708], [3.725, 9.862, 5.729], [1.899, 6.135, 7.228], [9.126, 1.462, 10.323], [8.52, 4.809, 9.19], [7.408, 9.006, 10.899], [2.922, 4.879, 6.989], [5.168, 9.394, 6.352], [10.449, 7.977, 7.699], [7.184, 2.806, 14.097], [0.84, 8.941, 5.466], [6.566, 7.998, 9.982], [1.143, 1.172, 10.987], [9.871, 0.701, 12.866], [0.495, 4.256, 10.901], [6.382, 10.398, 5.919], [2.355, 1.893, 8.181], [2.618, 8.468, 10.524], [0.929, 5.437, 11.902], [7.33, 4.828, 11.993], [8.192, 1.866, 6.125], [4.758, 5.818, 13.473], [2.261, 3.598, 6.197], [1.664, 7.512, 9.61], [8.988, 4.465, 5.97], [9.073, 6.47, 13.96], [9.643, 0.951, 14.483], [4.011, 2.516, 23.747], [1.669, 0.642, 17.068], [2.722, 4.269, 24.117], [5.85, 0.827, 18.413], [1.345, 4.268, 22.648], [0.223, 9.519, 22.351], [8.003, 6.012, 22.157], [7.998, 9.513, 22.156], [1.685, 2.632, 18.617], [4.008, 9.516, 23.748], [6.906, 4.291, 20.509], [5.476, 6.017, 22.35], [5.162, 7.766, 24.169], [8.782, 5.132, 18.168], [2.749, 9.517, 22.165], [8.165, 2.543, 20.043], [1.775, 0.816, 20.552], [0.202, 4.174, 18.874], [6.989, 2.374, 18.513], [7.967, 7.765, 24.109], [9.503, 0.655, 20.372], [1.939, 6.113, 14.748], [1.345, 7.769, 22.649], [0.619, 4.184, 16.779], [2.717, 0.767, 24.119], [3.407, 9.768, 20.239], [9.727, 7.365, 17.041], [4.013, 6.016, 23.745], [2.046, 9.412, 18.8], [6.596, 4.268, 22.642], [6.941, 0.764, 20.509], [10.408, 7.769, 24.173], [5.164, 4.267, 24.17], [2.719, 7.769, 24.121], [1.46, 7.517, 20.514], [9.726, 2.39, 18.617], [9.256, 9.516, 23.74], [2.753, 6.02, 22.164], [0.226, 2.519, 22.351], [5.472, 9.519, 22.352], [4.14, 1.248, 19.55], [9.258, 2.518, 23.741], [5.388, 7.768, 18.716], [0.684, 6.104, 16.254], [5.159, 0.768, 24.172], [3.054, 2.824, 20.122], [7.966, 0.769, 24.105], [10.406, 0.768, 24.169], [7.693, 5.553, 16.56], [9.909, 9.688, 18.301], [7.969, 4.27, 24.118], [6.761, 7.53, 20.342], [6.589, 0.768, 22.64], [8.0, 2.526, 22.157], [8.288, 9.621, 20.036], [0.228, 6.02, 22.356], [10.41, 4.266, 24.171], [9.285, 7.722, 19.915], [1.343, 0.768, 22.647], [9.258, 6.016, 23.743], [7.389, 9.886, 18.198], [9.521, 10.076, 15.35], [6.592, 7.768, 22.639], [3.972, 7.716, 20.424], [0.446, 7.945, 18.8], [6.802, 9.444, 15.607], [1.214, 6.04, 18.439], [2.751, 2.514, 22.166], [8.073, 5.854, 20.057], [5.473, 2.519, 22.352], [0.504, 0.842, 18.96], [1.565, 4.402, 20.472], [1.634, 8.004, 16.648], [2.927, 6.111, 19.94], [5.123, 1.644, 16.694], [3.371, 3.784, 16.967], [7.195, 4.018, 15.155], [8.487, 8.976, 16.669], [1.738, 2.564, 16.297], [3.258, 0.851, 12.483], [5.429, 10.067, 13.411], [8.17, 1.634, 14.535], [5.251, 9.599, 19.544], [0.281, 1.923, 15.056], [7.894, 7.255, 14.81], [9.437, 4.319, 20.428], [4.167, 0.927, 14.082], [4.383, 9.063, 17.322], [3.224, 10.06, 15.03], [6.417, 8.621, 14.016], [3.137, 2.318, 14.85], [2.685, 9.493, 16.759], [4.968, 3.547, 16.117], [4.019, 4.526, 20.159], [1.669, 6.707, 12.985], [3.87, 6.465, 18.355], [3.431, 6.045, 12.604], [6.98, 7.218, 17.493], [9.509, 5.465, 15.181]]}, "run_times": ["melt and quench of 2 cells with the learned potential PET-MAD, 64 runs (171 atoms): 2,105 to 7,622 s each on 4 vCPUs (AMD EPYC, Intel Xeon).", "r²SCAN relaxation, 127 runs (171 atoms): 131 to 678 s each on 16 vCPUs (AMD EPYC, Intel Xeon).", "HSE06 single point, 4 runs (171 atoms): 549 to 724 s each on 16 vCPUs (AMD EPYC)."]}